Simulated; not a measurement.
{"formula": "Sr2Eu(BO3)2", "space_group": "C2/m", "property": "band gap", "method": {"name": "HSE06, without phonons or spin–orbit coupling", "program": "our DFT code", "known_error": "In our tests on three rock-salt chalcogenides of divalent europium, HSE06's gap was 1 to 1.5 eV narrower than the measured one, and we have no test on its other compounds."}, "notes": ["The least direct gap is taken within one spin.", "With divalent europium this gap depends on the code: VASP's is usually about 0.3 eV narrower than our DFT code's.", "HSE06 with spin–orbit coupling isn't set up here for magnets.", "Coordinates of k are in the reciprocal axes of the conventional cell.", "The remaining notes are on the crystal's structure and ground state.", "r²SCAN can make the volume of a compound of divalent Eu 5% too small.", "r²SCAN can choose the wrong magnetic order in a metal."], "caution": "The crystal's structure or ground state is in some doubt; see the notes after the results.", "values": {"band_gap_eV": 1.3, "gap_type": "indirect", "valence_top_at": "zone-boundary point k = (1, 0, −0.5)", "conduction_bottom_at": "Γ", "least_direct_gap_eV": 1.33, "least_direct_gap_at": "Γ", "band_gap_with_spin_orbit_eV": null}, "structure": {"cell": {"a": 9.384, "b": 5.296, "c": 6.699, "beta": 118.72}, "sites": [["Sr", "4i", 0.2014, 0, 0.678], ["Eu", "2a", 0, 0, 0], ["B", "4i", 0.4598, 0, 0.2613], ["O", "4i", 0.2929, 0, 0.1478], ["O", "8j", 0.0468, 0.2754, 0.316]], "relaxed_in": "r²SCAN", "starting_structure": "a calculated one from the Open Quantum Materials Database"}, "ground_state": {"method": "r²SCAN", "program": "our DFT code", "energy_above_hull_meV_per_atom": 52, "band_gap_eV": 0.0, "magnetic_order": "ferromagnetic", "kind_of_order_is_decided_in_this_method": false}, "notes_on_the_results": {"notes": ["Both edges belong to the majority spin.", "The structure was relaxed as a metal's, since r²SCAN leaves it no gap.", "The remaining notes are on the crystal's structure and ground state.", "The magnetic order is undecided, since the lowest states are too close to rank with confidence.", "r²SCAN puts europium's filled 4f states too high, which often closes a gap, and then makes its magnetic order unreliable. In that functional the crystal's electrons nearly fill whole bands, so the real one may well be a semiconductor."]}, "run_times": {"this_property": ["Our DFT code, HSE06 single point with band energies (11 atoms, 100 k-points, bands at 7 k-points, spin-polarised): 26 s on 16 vCPUs (Intel Xeon)."]}}